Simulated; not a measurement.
{"material": "amorphous AlInO₃ on GaN", "family": "amorphous insulators on GaN and silicon carbide", "design": {"channel": "GaN", "host": "Al", "guest": "In", "share": 0.5, "nitrogen": 0}, "what": "one cell of amorphous AlInO₃", "formula": "Al24In24O72", "method": "Quenched from the melt with the learned potential PET-MAD, which also gave the vibrations, and relaxed with its cell in r²SCAN (our DFT code). The gap with vibrations is from one snapshot, so its difference from the gap at rest is noisy. A gap is at Γ. It passes over one filled level for every 20 anions, and up to as many empty ones that are spread over fewer than ten atoms. The optical permittivity is from r²SCAN in VASP.", "check_against_measurements": {"summary": "Barriers for holes were compared with 18 photoemission values from three groups, mostly of simple oxides on GaN. A change of insulator within one group's values was 0.63 eV off, against 1.03 eV for predicting no change, but among the metal oxides alone it was hardly better than predicting no change. Barriers for electrons failed the same check (1.6 eV off, no better than no change), and oxynitrides, the interface's own dipole and the other properties are unchecked.", "properties": {"barrier for holes": {"bar": "missed, with an error in a change of 0.63 eV, where 0.5 was allowed and predicting no change gives 1.03", "least_change_taken_as_resolved": "0.65 eV"}}, "failed": {"barrier for electrons": "an error in a change of 1.63 eV, against a bar of 0.50 and 1.60 for predicting no change"}}, "known_limit": "Against 12 measured cases on GaN and SiC, ten of this method's conduction edges were within about 0.8 eV, as often high as low. MgO's was about 3 eV too low, and that of an oxide of Al and Ti 1.5 eV too high. So a change in the barrier for electrons between insulators was no better than predicting none.", "caveats": ["By our own rule, a cell is partly crystallised if its cations' strongest Bragg peak is over half a perfect crystal's. Glassy ones have 0.15 to 0.4 of it, and some lie between.", "The hybrid's gaps of these glasses can miss those of real films by about 2 eV either way. Silica's is 9.9 eV against a measured 8.9 (Afanas'ev and Stesmans, 2000), and MgO's barriers on GaN are 2.3 eV for holes and 0.1 for electrons, against a measured 1.2 and 2.8 (Supardan and colleagues, 2019)."], "quench_ps": 14.1, "partly_crystallised": false, "density_g_cm3": 4.978, "optical_permittivity_zz": 3.506, "gap_ev": {"r2scan": 2.33, "hse06": 3.354, "dielectric_dependent_pbe0": 4.429, "dielectric_dependent_pbe0_with_vibrations": 4.221}, "cations": {"Al": {"anions_around": 4.292, "median_bond_angstrom": 1.778}, "In": {"anions_around": 5.208, "median_bond_angstrom": 2.138}}, "largest_force_left_ev_angstrom": 0.044, "structure_from_learned_potential": {"lattice_angstrom": [[11.547, 0.0, 0.0], [0.0, 11.547, 0.0], [0.0, 0.0, 11.547]], "sites_fractional": [["O", 0.1491, 0.2655, 0.5122], ["O", 0.8908, 0.5542, 0.7193], ["O", 0.7121, 0.7553, 0.1193], ["O", 0.8531, 0.4009, 0.8996], ["Al", 0.6658, 0.616, 0.0956], ["O", 0.5212, 0.9577, 0.0606], ["Al", 0.6059, 0.251, 0.8036], ["O", 0.6064, 0.8139, 0.5702], ["Al", 0.2751, 0.2235, 0.4224], ["O", 0.9016, 0.5706, 0.4734], ["O", 0.2837, 0.5239, 0.4682], ["O", 0.0297, 0.6567, 0.8795], ["In", 0.7, 0.8004, 0.7311], ["O", 0.7983, 0.3498, 0.5492], ["Al", 0.837, 0.6285, 0.5958], ["O", 0.4804, 0.3972, 0.9764], ["Al", 0.9762, 0.8139, 0.8432], ["Al", 0.4106, 0.4818, 0.378], ["Al", 0.2821, 0.1876, 0.1354], ["Al", 0.4758, 0.2643, 0.2904], ["In", 0.2841, 0.1228, 0.8712], ["O", 0.4069, 0.9641, 0.5242], ["In", 0.0717, 0.5249, 0.7557], ["In", 0.8291, 0.0997, 0.3801], ["O", 0.6619, 0.9845, 0.7465], ["Al", 0.0762, 0.1208, 0.4816], ["In", 0.5228, 0.512, 0.8375], ["O", 0.8792, 0.1702, 0.2072], ["Al", 0.101, 0.2425, 0.6767], ["O", 0.0789, 0.6903, 0.2894], ["O", 0.6013, 0.1546, 0.556], ["In", 0.8357, 0.2836, 0.0343], ["O", 0.5327, 0.4909, 0.4791], ["O", 0.741, 0.2028, 0.7447], ["O", 0.1977, 0.6099, 0.6648], ["O", 0.3642, 0.3382, 0.3668], ["In", 0.8828, 0.7974, 0.0972], ["Al", 0.3307, 0.5526, 0.6099], ["O", 0.4369, 0.1291, 0.3528], ["O", 0.9312, 0.6175, 0.0908], ["O", 0.235, 0.5494, 0.1441], ["O", 0.9659, 0.2104, 0.4124], ["In", 0.0499, 0.8665, 0.3108], ["In", 0.3683, 0.9124, 0.1652], ["O", 0.5346, 0.81, 0.8163], ["O", 0.9102, 0.1247, 0.9824], ["O", 0.704, 0.9816, 0.339], ["O", 0.9292, 0.9641, 0.7971], ["O", 0.215, 0.0708, 0.438], ["O", 0.8055, 0.0313, 0.5518], ["O", 0.4379, 0.6627, 0.6012], ["Al", 0.1028, 0.3109, 0.9487], ["In", 0.1066, 0.5897, 0.0338], ["O", 0.6098, 0.184, 0.9427], ["O", 0.2517, 0.867, 0.3072], ["O", 0.0426, 0.9791, 0.1628], ["O", 0.9984, 0.9833, 0.4362], ["O", 0.6716, 0.5709, 0.9505], ["O", 0.4643, 0.212, 0.7737], ["In", 0.7364, 0.8321, 0.4345], ["In", 0.624, 0.3425, 0.5244], ["Al", 0.4676, 0.1039, 0.4984], ["In", 0.2333, 0.671, 0.3678], ["O", 0.2334, 0.246, 0.0014], ["In", 0.8262, 0.3684, 0.7256], ["O", 0.0202, 0.8495, 0.989], ["Al", 0.5428, 0.2772, 0.0436], ["O", 0.4978, 0.4315, 0.2342], ["O", 0.0157, 0.3737, 0.6591], ["O", 0.047, 0.8045, 0.7021], ["O", 0.0396, 0.2285, 0.8297], ["O", 0.2622, 0.0409, 0.1038], ["O", 0.6273, 0.3933, 0.7464], ["O", 0.5003, 0.8507, 0.268], ["In", 0.3685, 0.7934, 0.9013], ["O", 0.0472, 0.1041, 0.6319], ["Al", 0.5215, 0.702, 0.2777], ["Al", 0.5758, 0.6414, 0.5307], ["Al", 0.1827, 0.7622, 0.6559], ["In", 0.9087, 0.5982, 0.2882], ["O", 0.6752, 0.3176, 0.1139], ["O", 0.5231, 0.6424, 0.1366], ["O", 0.4002, 0.6282, 0.3238], ["Al", 0.9158, 0.0542, 0.115], ["In", 0.9662, 0.3924, 0.4821], ["O", 0.2568, 0.8257, 0.041], ["Al", 0.7079, 0.0903, 0.6486], ["O", 0.2042, 0.2254, 0.2619], ["Al", 0.996, 0.0834, 0.8628], ["O", 0.2117, 0.808, 0.5128], ["O", 0.3868, 0.4391, 0.6933], ["O", 0.7351, 0.5287, 0.2093], ["Al", 0.1445, 0.9408, 0.039], ["In", 0.5623, 0.0033, 0.894], ["O", 0.2383, 0.2423, 0.7424], ["Al", 0.2775, 0.9328, 0.4453], ["O", 0.1318, 0.0292, 0.9122], ["O", 0.827, 0.7617, 0.8548], ["In", 0.4474, 0.8429, 0.653], ["O", 0.1329, 0.4522, 0.9062], ["O", 0.4364, 0.2237, 0.1423], ["In", 0.0344, 0.2771, 0.2424], ["O", 0.8035, 0.9599, 0.1027], ["In", 0.6477, 0.9183, 0.1775], ["O", 0.6276, 0.2947, 0.3435], ["O", 0.3892, 0.9858, 0.8591], ["O", 0.3767, 0.2161, 0.5506], ["Al", 0.6507, 0.4066, 0.2373], ["O", 0.0113, 0.3264, 0.0712], ["In", 0.9522, 0.9405, 0.6175], ["Al", 0.3698, 0.2878, 0.684], ["O", 0.8405, 0.7857, 0.5826], ["O", 0.8735, 0.7874, 0.2975], ["O", 0.9852, 0.4328, 0.3094], ["In", 0.8474, 0.5849, 0.905], ["O", 0.6889, 0.6142, 0.6308], ["O", 0.2921, 0.8173, 0.74], ["O", 0.3957, 0.614, 0.9153], ["O", 0.628, 0.6871, 0.3874], ["In", 0.3966, 0.5232, 0.0819]]}, "structure_after_r2scan": {"lattice_angstrom": [[11.544, 0.094, -0.416], [0.094, 11.44, 0.031], [-0.416, 0.031, 11.522]], "sites_fractional": [["O", 0.1469, 0.2681, 0.5047], ["O", 0.9063, 0.547, 0.7318], ["O", 0.709, 0.7617, 0.081], ["O", 0.819, 0.3798, 0.8962], ["Al", 0.6635, 0.6185, 0.0847], ["O", 0.5433, 0.9841, 0.064], ["Al", 0.6206, 0.2572, 0.8089], ["O", 0.5942, 0.8064, 0.5726], ["Al", 0.2692, 0.2289, 0.4185], ["O", 0.903, 0.5681, 0.4895], ["O", 0.2832, 0.5295, 0.4504], ["O", 0.0963, 0.6839, 0.8662], ["In", 0.6991, 0.8003, 0.7369], ["O", 0.8119, 0.338, 0.5626], ["Al", 0.8401, 0.6287, 0.6089], ["O", 0.468, 0.4013, 0.9723], ["Al", 0.0027, 0.8113, 0.8324], ["Al", 0.4129, 0.4828, 0.3778], ["Al", 0.2813, 0.2006, 0.1436], ["Al", 0.4849, 0.2668, 0.2968], ["In", 0.2723, 0.1205, 0.8972], ["O", 0.4048, 0.963, 0.5194], ["In", 0.0912, 0.5352, 0.7596], ["In", 0.7866, 0.1428, 0.384], ["O", 0.6651, 0.9841, 0.7511], ["Al", 0.0709, 0.1131, 0.4705], ["In", 0.5034, 0.5125, 0.8241], ["O", 0.8614, 0.1672, 0.2009], ["Al", 0.1187, 0.2386, 0.6604], ["O", 0.0599, 0.702, 0.2662], ["O", 0.5992, 0.1584, 0.5588], ["In", 0.8086, 0.2619, 0.0332], ["O", 0.5326, 0.4874, 0.4905], ["O", 0.7477, 0.2001, 0.7502], ["O", 0.1966, 0.6074, 0.6452], ["O", 0.3726, 0.3345, 0.3727], ["In", 0.8734, 0.7891, 0.0372], ["Al", 0.326, 0.5441, 0.5981], ["O", 0.4492, 0.1264, 0.3488], ["O", 0.9231, 0.6102, 0.0537], ["O", 0.2393, 0.5716, 0.1486], ["O", 0.956, 0.2108, 0.4067], ["In", 0.9927, 0.8694, 0.2957], ["In", 0.3947, 0.9259, 0.1672], ["O", 0.5321, 0.8178, 0.8186], ["O", 0.8881, 0.0978, 0.9806], ["O", 0.7038, 0.9914, 0.3394], ["O", 0.9379, 0.9576, 0.7897], ["O", 0.21, 0.0735, 0.4233], ["O", 0.8016, 0.0427, 0.5516], ["O", 0.4433, 0.6452, 0.622], ["Al", 0.0824, 0.312, 0.9577], ["In", 0.1033, 0.6128, 0.0331], ["O", 0.6285, 0.2009, 0.9537], ["O", 0.2835, 0.8644, 0.2944], ["O", 0.0625, 0.9943, 0.1708], ["O", 0.9996, 0.9757, 0.4365], ["O", 0.6575, 0.5695, 0.9397], ["O", 0.4842, 0.1944, 0.7764], ["In", 0.7167, 0.8383, 0.4427], ["In", 0.6329, 0.3488, 0.5531], ["Al", 0.4659, 0.102, 0.4981], ["In", 0.2344, 0.6817, 0.3298], ["O", 0.2215, 0.2574, 0.0082], ["In", 0.8757, 0.333, 0.7376], ["O", 0.0325, 0.846, 0.9919], ["Al", 0.5399, 0.2856, 0.0472], ["O", 0.5058, 0.4311, 0.2524], ["O", 0.0405, 0.3747, 0.6629], ["O", 0.0474, 0.8017, 0.6819], ["O", 0.0185, 0.227, 0.8341], ["O", 0.2763, 0.0529, 0.105], ["O", 0.6088, 0.3925, 0.7363], ["O", 0.5322, 0.8436, 0.2616], ["In", 0.3568, 0.7984, 0.8955], ["O", 0.0525, 0.1059, 0.623], ["Al", 0.5308, 0.6932, 0.2806], ["Al", 0.5764, 0.636, 0.5426], ["Al", 0.1801, 0.7613, 0.6332], ["In", 0.8978, 0.604, 0.3041], ["O", 0.6692, 0.3292, 0.1253], ["O", 0.5271, 0.638, 0.1362], ["O", 0.407, 0.6307, 0.3227], ["Al", 0.9248, 0.0528, 0.123], ["In", 0.9685, 0.3922, 0.487], ["O", 0.272, 0.8352, 0.0457], ["Al", 0.7083, 0.0887, 0.6531], ["O", 0.1996, 0.2406, 0.2617], ["Al", 0.9843, 0.0779, 0.8703], ["O", 0.2117, 0.8063, 0.4928], ["O", 0.3697, 0.4256, 0.6914], ["O", 0.7359, 0.539, 0.2115], ["Al", 0.1523, 0.9427, 0.0548], ["In", 0.5542, 0.0101, 0.8856], ["O", 0.2452, 0.2287, 0.7509], ["Al", 0.2748, 0.9323, 0.4296], ["O", 0.1232, 0.033, 0.9272], ["O", 0.8477, 0.7525, 0.852], ["In", 0.4393, 0.8359, 0.6488], ["O", 0.0982, 0.4569, 0.9205], ["O", 0.4361, 0.2359, 0.1447], ["In", 0.0209, 0.2789, 0.2453], ["O", 0.8503, 0.928, 0.1526], ["In", 0.672, 0.9142, 0.177], ["O", 0.6524, 0.291, 0.3556], ["O", 0.3792, 0.9873, 0.8692], ["O", 0.3688, 0.2054, 0.5528], ["Al", 0.658, 0.4137, 0.2491], ["O", 0.9905, 0.3048, 0.0707], ["In", 0.9486, 0.9417, 0.6075], ["Al", 0.3751, 0.2699, 0.6906], ["O", 0.8278, 0.788, 0.5957], ["O", 0.8425, 0.775, 0.3295], ["O", 0.9749, 0.4372, 0.3129], ["In", 0.8285, 0.5607, 0.8929], ["O", 0.6955, 0.6114, 0.6482], ["O", 0.2863, 0.8222, 0.7263], ["O", 0.3837, 0.6176, 0.9079], ["O", 0.631, 0.6731, 0.402], ["In", 0.3915, 0.532, 0.0743]]}, "run_times": ["r²SCAN and HSE06 on the channel's crystal in our DFT code (4 atoms): 11 s on 16 vCPUs (Intel Xeon).", "melt, quench and vibrations of the glass with PET-MAD, 6 runs (120 atoms): 2,174 to 2,295 s each on 4 vCPUs (AMD EPYC).", "r²SCAN relaxation of the glass in our DFT code, 6 runs (120 atoms): 170 to 419 s each on 16 vCPUs (AMD EPYC).", "levels of the glass in our DFT code, once with HSE06 and twice with dielectric-dependent PBE0, 6 runs (120 atoms): 229 to 1,164 s each on 16 vCPUs (AMD EPYC, Intel Xeon).", "melt and quench of the insulator on the channel with PET-MAD, 10 runs (302 atoms): 689 to 1,858 s each on 16 vCPUs (AMD EPYC, Intel Xeon).", "r²SCAN relaxation of the stack in our DFT code, 10 runs (392 atoms): 281 to 630 s each on 16 vCPUs (AMD EPYC, Intel Xeon)."]}